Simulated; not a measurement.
{"formula": "Sr2ZnS3", "space_group": "Pnma", "property": "Seebeck coefficient against doping and temperature", "of": {"carriers": "holes"}, "method": {"name": "Boltzmann equation at a constant relaxation time, on r²SCAN's bands with spin–orbit coupling", "program": "The DFT code and BoltzTraP2 26.3.1", "known_error": "In our only tests with gaps over 1 eV in r²SCAN, on three oxides and TiCoSb, whose gaps reach 2.2 eV, it fell short of all 14 measured coefficients, typically by a third. Our checks add no k-points between the lines that a note describes, so a value can occasionally be off by several times what they show, above all where many bands cross near an edge, as in a supercell."}, "notes": ["Each mass is that of one parabolic band with as many holes and the same conductivity or Seebeck coefficient.", "The values without an axis are for grains of all orientations side by side.", "While one sign of carrier conducts, the coefficient depends on how the relaxation time changes with energy, and not on its length. The second set of values has scattering in proportion to the density of states, which in doped crystals missed measurements by more, nearly always falling short, and sometimes had the wrong sign.", "The highest power factor is sought among the dopings of 10¹⁷ to 10²¹ per cm³ that give the coefficient the carriers' own sign, and leave the Fermi level within 0.5 eV of the gap.", "Doping only moves the Fermi level in the static crystal's bands, which is crude at 10²¹ per cm³. Phonon drag and polarons are left out, and whether the crystal can be so doped or so heated isn't calculated.", "The remaining notes are on the crystal's structure and ground state.", "The gap in r²SCAN is typically 20 to 30% too narrow, by our tests."], "values": {"net_doping_per_cm3": [1e+18, 1e+19, 1e+20, 1e+21], "seebeck_coefficient_microvolt_per_K": {"300 K": [568, 373, 200, 50], "600 K": [675, 477, 283, 107], "900 K": [732, 534, 337, 155]}, "seebeck_coefficient_with_scattering_by_density_of_states_microvolt_per_K": {"300 K": [462, 268, 105, 11], "600 K": [587, 389, 200, 49], "900 K": [654, 456, 262, 88]}, "seebeck_coefficient_by_axis_microvolt_per_K": {"a": {"300 K": [581, 386, 205, 29], "600 K": [662, 464, 267, 74], "900 K": [705, 507, 309, 118]}, "b": {"300 K": [606, 410, 234, 98], "600 K": [730, 532, 337, 158], "900 K": [785, 586, 389, 199]}, "c": {"300 K": [543, 348, 179, null], "600 K": [649, 451, 257, null], "900 K": [null, null, null, null]}}, "conductivity_over_relaxation_time_1e18_per_ohm_m_s": {"300 K": [0.021, 0.21, 1.9, 13], "600 K": [0.014, 0.14, 1.4, 10], "900 K": [0.011, 0.11, 1.0, 8.4]}, "conductivity_over_relaxation_time_by_axis_1e18_per_ohm_m_s": {"a": {"300 K": [0.023, 0.23, 2.2, 14], "600 K": [0.016, 0.16, 1.5, 10], "900 K": [0.011, 0.11, 1.0, 7.4]}, "b": {"300 K": [0.011, 0.11, 1.1, 12], "600 K": [0.011, 0.11, 1.1, 11], "900 K": [0.011, 0.11, 1.1, 10]}, "c": {"300 K": [0.028, 0.28, 2.4, null], "600 K": [0.016, 0.16, 1.5, null], "900 K": [null, null, null, null]}}, "fermi_level_below_the_valence_band_top_eV": {"300 K": [-0.1, -0.04, 0.03, 0.15], "600 K": [-0.28, -0.16, -0.03, 0.12], "900 K": [-0.48, -0.3, -0.12, 0.09]}, "conductivity_mass_in_electron_masses": {"300 K": [1.4, 1.4, 1.5, 2.2], "600 K": [1.9, 2.0, 2.0, 2.8], "900 K": [2.6, 2.7, 2.7, 3.4]}, "seebeck_mass_in_electron_masses": {"300 K": [1.8, 1.8, 2.1, 1.7], "600 K": [2.0, 2.0, 2.1, 1.9], "900 K": [2.1, 2.1, 2.1, 2.1]}, "highest_power_factor_over_relaxation_time_1e10_W_per_m_K2_s": {"300 K": 8.8, "600 K": 15, "900 K": 20}, "doping_at_that_power_factor_per_cm3": {"300 K": 3e+20, "600 K": 4e+20, "900 K": 7e+20}, "seebeck_coefficient_at_that_power_factor_microvolt_per_K": {"300 K": 141, "600 K": 176, "900 K": 177}, "gap_of_these_bands_eV": 2.78}, "structure": {"cell": {"a": 8.481, "b": 4.072, "c": 16.438}, "sites": [["Sr", "4c", 0.0804, 0.25, 0.2149], ["Sr", "4c", 0.2424, 0.25, 0.9579], ["Zn", "4c", 0.128, 0.25, 0.6338], ["S", "4c", 0.0061, 0.25, 0.4006], ["S", "4c", 0.1812, 0.25, 0.7737], ["S", "4c", 0.3737, 0.25, 0.5719]], "relaxed_in": "r²SCAN", "starting_structure": "a calculated one from the Materials Project"}, "ground_state": {"method": "r²SCAN", "program": "dft", "energy_above_hull_meV_per_atom": 36, "magnetic_order": "none"}, "notes_on_the_results": {"notes": ["The bands have a gap of 2.78 eV, against a gap of 2.80 eV without spin–orbit coupling.", "The sums count the calculated bands' states within 1.2 eV of the band edges, with BoltzTraP2's limit on the Fermi function's argument (fd._FD_XMAX) set to 60. For the second set, our script finds the mean squared velocity at each energy in bins of 0.005 meV, on up to eight randomly shifted k-meshes.", "BoltzTraP2 interpolated the bands from 306 k-points that symmetry leaves distinct, and misses further points near the edges by about 4 meV. The crystal's lattice planes lie up to 16.4 Å apart, so each k-point near a band edge was put on a line of 16 across the zone, at right angles to those planes. As a check, the sums were repeated with lines of half as many, and with a Fourier series that is smoother from one line to the next, each time with other random shifts. That changes the given tables of Seebeck coefficients and conductivities by 4% or less, with a coefficient's size taken as at least 86 μV/K and at most 500. Any that it changes by over 5%, or doesn't give, is null, as is an axis's coefficient wherever its conductivity is. So is any mass or power factor that rests on one, or itself changes by over 10%, or whose best doping isn't settled."]}, "run_times": {"this_property": ["r²SCAN+SOC single point with band energies, 3 runs (24 atoms, 16 k-points): from 61 s (bands at 24 k-points) to 88 s (bands at 53 k-points) on 16 vCPUs (Intel Xeon), summing to 3.7 min.", "r²SCAN+SOC single point with band energies, 2 runs (24 atoms, 16 k-points): 1.7 min (bands at 110 k-points) and 5.5 min (bands at 111 k-points) on 16 vCPUs (Intel Xeon).", "BoltzTraP2, band interpolation and Boltzmann transport, 3 runs (24 atoms, 25 bands): from 11 s (165 irreducible k-points) to 23 s (306 irreducible k-points) on 4 vCPUs (AMD EPYC), summing to 55 s.", "Together these used 3.0 vCPU-hours."]}}